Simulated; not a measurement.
{"material": "amorphous SiO₂/largely crystalline HfO₂ with an oxide layer of 50% Tm and 50% Zr", "family": "dipole layers between amorphous silica and largely crystalline hafnia", "design": {"dopant": "Tm", "codopant": "Zr", "share": 50}, "added_cations_1e14_per_cm2": {"Tm": 3.63, "Zr": 3.63}, "method": "Learned potentials made this structure. NEP89 quenched the two films, and PET-MAD relaxed them, and then, with every mass set to 25 u, melted the middle of the stack at 5000 K, held it at 3200 K for 4.5 ps, cooled it to 1400 K in 9 ps and then to 100 K, and relaxed it. r²SCAN in our DFT code at 500 eV (PAW, Γ point, dipole correction) then relaxed it for up to 12 steps, towards 0.12 eV/Å. Atoms tagged 0 stayed where the potentials put them, and those tagged 2 moved as one body. The undoped stacks' and crystalline oxides' values were calculated beforehand in our DFT code, with the same PAW files. A threshold shift is the vacuum step of a blank, which is the same stack with a layer of HfO₂, less this stack's. The learned potential is poor for open 4f shells, so it melted Lu in place of Tm, and only the DFT relaxation tells the two apart. There Tm is trivalent, with its 4f electrons held in the core, so their levels are left out of the gap.", "check_against_measurements": "This method missed its check: for six elements, differences between mean shifts were 0.32 V off, where 0.25 was allowed and predicting no change gives 0.44. That supports a large change's direction, and not its size. The other quantities are unchecked. No measured shift was compared for Tm. No measured shift was compared for Zr.", "limits": "There is no silicon channel, gate metal or fixed charge, and the layer was put at the interface by hand. The potentials have no explicit long-range electrostatics. PET-MAD's energies favour large dipoles more than r²SCAN's do, so it probably exaggerates differences between layers. The slab's free faces can set its gap. The melt's height is fixed by an assumed volume for each oxide, which the added thickness mostly repeats.", "note": "This is one small glass. Its step scatters from glass to glass by 0.6 to 1.2 V, depending on the layer, so only the mean of many is a prediction. A state's shares are as our DFT code divides it among the atoms, and another division would give other shares.", "caution": "Some of these results are doubtful; see the notes after them.", "zero_of_the_shifts": "The blank only adds HfO₂ to HfO₂, which should shift nothing, yet its vacuum step lies 0.26 ± 0.05 V from that of the stack with no layer, for an unknown cause. So the zero of these shifts is unsure by about that much, and those from the blank were mostly more negative than the measured ones. This layer's mean shift is negative from the blank and positive from the stack with no layer, so the calculation doesn't show which way it moves a threshold.", "threshold_shift_of_all_cells_V": {"mean": -0.135, "standard_error": 0.071, "cells": 128, "mean_from_the_stack_with_no_layer": 0.13}, "r2SCAN": {"vacuum_step_hafnia_less_silica_eV": -0.92, "slab_gap_eV": 4.15, "highest_filled_state_shares": {"O": 0.94, "Si": 0.0, "Hf": 0.04, "Zr": 0.01, "Tm": 0.01}, "lowest_empty_state_shares": {"O": 0.4, "Si": 0.0, "Hf": 0.6, "Zr": 0.0, "Tm": 0.0}, "threshold_shift_V": -0.687, "largest_force_left_eV_per_angstrom": 0.146, "dopants": {"Tm": {"effective_coordination_number": 4.99, "oxygen_bond_angstrom": 2.226, "share_of_its_oxygens_on_Si": 0.21, "share_of_its_oxygens_on_Hf": 0.68}, "Zr": {"effective_coordination_number": 4.57, "oxygen_bond_angstrom": 2.015, "share_of_its_oxygens_on_Si": 0.44, "share_of_its_oxygens_on_Hf": 0.44}}, "Si_O_Si_bridges": 42, "oxygens_on_one_Si": 12, "O_O_bonds": 0}, "structure_from_the_learned_potentials": {"cell_angstrom": [10.5, 10.5, 29.0], "elements": "O O O Si O Si O Si O O O Si Si O Si O Si O O Si O O O Si Si O O O Si Si O Si O Si O Si O Si O Si O O Si O Si O O O O Si O O O O O O O O O O Si O Si O Si O O O O O Si O Hf Hf O Hf O O O O O O Hf O Hf Hf O Hf O Hf O O O O O Hf Hf Hf O O Hf O Hf O O O O Hf Hf O O O Hf O O O Hf O O Hf O O O Hf O O O O O O Hf O Hf O O O Hf O O Hf O O Hf O O Zr Zr O O Tm O O Zr Zr O O O Tm Tm O O O O O O Tm", "tags": "1110100110100011111010010000001110010101011001001011010100111100100011102221121221221211112211121112121211212121221211222122212121112122121212211111111111111111111111", "positions_angstrom": [[2.562, 5.616, 9.804], [7.791, 0.179, 14.885], [4.436, 0.607, 9.762], [3.048, 6.274, 8.414], [6.484, 6.477, 9.978], [3.704, 4.766, 5.948], [3.866, 1.414, 7.459], [7.271, 1.626, 11.32], [0.135, 8.319, 12.293], [5.513, 8.206, 5.334], [8.894, 5.964, 11.604], [8.765, 9.824, 6.266], [5.03, 0.634, 8.276], [2.208, 0.648, 5.51], [2.967, 0.98, 10.351], [6.714, 0.123, 11.633], [5.713, 7.493, 8.941], [8.282, 8.629, 11.206], [8.14, 1.623, 9.924], [8.962, 6.721, 6.458], [4.11, 6.594, 11.526], [8.94, 5.704, 7.737], [10.147, 10.12, 5.422], [2.514, 7.798, 16.939], [7.987, 1.631, 8.253], [7.657, 6.452, 5.487], [0.04, 3.918, 8.895], [5.44, 9.821, 7.384], [5.764, 9.775, 5.777], [8.961, 4.293, 8.534], [3.976, 7.075, 17.155], [6.744, 9.069, 11.217], [0.124, 1.288, 8.99], [3.611, 1.467, 5.858], [2.461, 5.691, 5.346], [5.38, 6.628, 12.501], [8.666, 0.412, 7.456], [10.002, 1.665, 12.372], [1.766, 6.825, 7.592], [0.704, 10.256, 9.008], [6.324, 6.992, 7.531], [7.982, 4.401, 9.838], [2.947, 5.452, 11.373], [6.371, 1.542, 8.326], [6.106, 6.777, 5.926], [8.409, 2.169, 12.448], [8.414, 3.063, 7.604], [5.112, 5.533, 5.522], [2.018, 10.249, 9.937], [1.471, 6.856, 5.983], [6.076, 8.88, 9.734], [10.233, 9.158, 9.673], [4.819, 0.511, 5.182], [1.631, 5.7, 12.245], [8.879, 8.308, 6.863], [6.077, 2.597, 11.787], [3.632, 4.993, 7.569], [3.628, 3.132, 5.536], [0.063, 1.514, 13.855], [9.898, 0.22, 11.687], [9.795, 9.185, 11.241], [6.04, 8.121, 12.354], [1.202, 9.896, 5.928], [1.726, 8.403, 5.449], [7.523, 5.587, 10.857], [1.096, 9.805, 7.533], [4.09, 7.516, 8.612], [7.354, 10.024, 5.45], [0.216, 2.681, 11.312], [2.291, 2.382, 9.768], [0.673, 2.638, 9.736], [10.402, 6.494, 5.716], [4.09, 9.453, 23.384], [9.347, 9.448, 23.396], [5.237, 0.7, 23.818], [0.899, 0.68, 17.829], [1.639, 4.305, 20.199], [0.311, 2.448, 22.0], [0.333, 0.057, 15.981], [5.562, 5.952, 21.999], [5.233, 4.203, 23.813], [4.07, 4.462, 19.641], [4.086, 5.949, 23.383], [8.093, 2.448, 21.813], [5.708, 0.76, 18.651], [1.428, 0.7, 22.282], [4.75, 4.294, 16.6], [0.139, 7.84, 18.64], [7.204, 5.33, 15.258], [8.129, 6.0, 19.5], [0.314, 9.45, 22.001], [8.088, 5.952, 21.812], [1.695, 0.586, 19.966], [6.948, 4.332, 20.145], [6.841, 7.744, 20.036], [1.423, 7.699, 22.278], [5.611, 7.955, 18.308], [2.821, 2.548, 19.657], [6.423, 5.963, 18.05], [2.797, 0.705, 23.757], [9.273, 1.273, 15.56], [10.49, 7.694, 23.811], [2.728, 5.981, 19.686], [5.232, 7.7, 23.815], [4.097, 7.588, 19.734], [9.121, 6.886, 17.727], [8.051, 0.7, 23.775], [3.136, 9.516, 19.736], [4.087, 2.449, 23.386], [9.951, 9.734, 18.784], [2.836, 5.946, 21.795], [5.606, 0.923, 16.564], [1.424, 4.198, 22.279], [2.842, 9.461, 21.796], [2.708, 0.881, 16.646], [5.568, 9.453, 22.004], [5.634, 4.076, 18.499], [2.948, 2.273, 14.453], [2.793, 4.201, 23.752], [9.345, 2.446, 23.396], [0.308, 5.947, 21.996], [4.476, 9.614, 18.198], [8.047, 7.701, 23.769], [6.678, 4.201, 22.295], [10.49, 4.197, 23.814], [5.48, 2.788, 14.454], [2.84, 2.448, 21.795], [1.633, 6.595, 17.766], [2.794, 7.702, 23.747], [7.23, 0.662, 20.136], [8.214, 9.357, 19.743], [6.973, 9.552, 18.18], [9.342, 5.946, 23.395], [1.554, 7.673, 20.193], [8.047, 4.199, 23.769], [8.097, 9.458, 21.813], [4.164, 2.279, 16.078], [10.494, 0.697, 23.816], [9.365, 7.558, 20.147], [6.682, 0.701, 22.299], [4.264, 0.723, 20.097], [5.567, 2.45, 22.005], [6.677, 7.701, 22.296], [9.054, 4.481, 18.562], [2.277, 8.391, 15.498], [10.423, 6.415, 12.833], [4.166, 2.47, 12.861], [3.588, 4.062, 11.874], [4.864, 6.339, 13.982], [9.064, 5.146, 16.307], [4.309, 2.392, 18.229], [6.09, 8.041, 16.166], [5.997, 9.926, 15.33], [5.474, 6.085, 15.819], [8.72, 3.182, 15.27], [3.119, 1.028, 11.941], [6.512, 5.393, 12.196], [2.202, 0.029, 14.799], [8.557, 2.608, 19.387], [9.512, 1.594, 17.619], [6.832, 2.492, 18.255], [1.484, 2.524, 18.264], [4.412, 10.376, 14.346], [10.056, 5.937, 14.641], [1.926, 9.042, 18.006], [7.228, 3.668, 13.81]]}, "structure_after_r2SCAN": {"cell_angstrom": [10.5, 10.5, 29.0], "elements": "O O O Si O Si O Si O O O Si Si O Si O Si O O Si O O O Si Si O O O Si Si O Si O Si O Si O Si O Si O O Si O Si O O O O Si O O O O O O O O O O Si O Si O Si O O O O O Si O Hf Hf O Hf O O O O O O Hf O Hf Hf O Hf O Hf O O O O O Hf Hf Hf O O Hf O Hf O O O O Hf Hf O O O Hf O O O Hf O O Hf O O O Hf O O O O O O Hf O Hf O O O Hf O O Hf O O Hf O O Zr Zr O O Tm O O Zr Zr O O O Tm Tm O O O O O O Tm", "tags": "1110100110100011111010010000001110010101011001001011010100111100100011102221121221221211112211121112121211212121221211222122212121112122121212211111111111111111111111", "positions_angstrom": [[2.532, 5.61, 9.779], [7.992, 0.691, 14.866], [4.426, 0.602, 9.766], [3.048, 6.274, 8.414], [6.534, 6.546, 9.962], [3.704, 4.766, 5.948], [3.866, 1.414, 7.459], [7.39, 1.7, 11.305], [0.229, 8.232, 12.079], [5.513, 8.206, 5.334], [8.795, 5.762, 11.841], [8.765, 9.824, 6.266], [5.03, 0.634, 8.276], [2.208, 0.648, 5.51], [2.969, 1.03, 10.371], [6.814, 0.197, 11.594], [5.722, 7.531, 8.927], [8.307, 8.629, 11.234], [8.222, 1.649, 9.896], [8.962, 6.721, 6.458], [4.029, 6.677, 11.482], [8.94, 5.704, 7.737], [10.147, 10.12, 5.422], [2.771, 8.405, 16.807], [7.987, 1.631, 8.253], [7.657, 6.452, 5.487], [0.04, 3.918, 8.895], [5.44, 9.821, 7.384], [5.764, 9.775, 5.777], [8.961, 4.293, 8.534], [4.194, 7.621, 17.119], [6.783, 9.142, 11.162], [0.161, 1.327, 8.91], [3.611, 1.467, 5.858], [2.461, 5.691, 5.346], [5.296, 6.779, 12.448], [8.666, 0.412, 7.456], [10.097, 1.712, 12.321], [1.766, 6.825, 7.592], [0.718, 10.302, 8.992], [6.324, 6.992, 7.531], [7.985, 4.451, 9.834], [2.989, 5.414, 11.324], [6.371, 1.542, 8.326], [6.106, 6.777, 5.926], [8.525, 2.235, 12.422], [8.414, 3.063, 7.604], [5.112, 5.533, 5.522], [1.992, 10.3, 9.977], [1.471, 6.856, 5.983], [6.138, 8.939, 9.669], [10.168, 9.26, 9.62], [4.819, 0.511, 5.182], [1.679, 5.57, 12.237], [8.879, 8.308, 6.863], [6.235, 2.726, 11.696], [3.632, 4.993, 7.569], [3.628, 3.132, 5.536], [0.264, 1.748, 13.769], [9.963, 0.199, 11.787], [9.82, 9.206, 11.201], [5.986, 8.244, 12.254], [1.202, 9.896, 5.928], [1.726, 8.403, 5.449], [7.478, 5.6, 10.88], [1.096, 9.805, 7.533], [4.09, 7.516, 8.612], [7.354, 10.024, 5.45], [0.289, 2.677, 11.23], [2.34, 2.406, 9.689], [0.729, 2.653, 9.666], [10.402, 6.494, 5.716], [4.32, 10.121, 23.213], [9.576, 10.116, 23.225], [5.466, 1.368, 23.647], [1.171, 1.321, 17.717], [1.875, 4.98, 20.022], [0.54, 3.116, 21.828], [0.545, 0.548, 15.947], [5.792, 6.62, 21.828], [5.462, 4.871, 23.642], [4.31, 5.122, 19.491], [4.316, 6.618, 23.212], [8.322, 3.116, 21.642], [5.934, 1.395, 18.491], [1.658, 1.368, 22.11], [4.948, 4.903, 16.487], [0.362, 8.483, 18.466], [7.405, 5.807, 15.089], [8.373, 6.651, 19.348], [0.543, 10.118, 21.83], [8.318, 6.62, 21.641], [1.938, 1.263, 19.791], [7.188, 4.969, 19.984], [7.085, 8.389, 19.864], [1.652, 8.367, 22.106], [5.844, 8.578, 18.159], [3.045, 3.244, 19.492], [6.678, 6.577, 17.872], [3.026, 1.373, 23.586], [9.493, 1.769, 15.509], [10.72, 8.362, 23.64], [2.98, 6.652, 19.501], [5.462, 8.368, 23.643], [4.352, 8.258, 19.625], [9.327, 7.501, 17.584], [8.28, 1.368, 23.603], [3.389, 10.152, 19.578], [4.317, 3.118, 23.215], [10.201, 10.376, 18.656], [3.065, 6.615, 21.623], [5.747, 1.548, 16.42], [1.654, 4.866, 22.108], [3.071, 10.129, 21.625], [2.918, 1.45, 16.503], [5.798, 10.121, 21.833], [5.869, 4.702, 18.357], [3.101, 2.78, 14.331], [3.023, 4.869, 23.581], [9.574, 3.114, 23.225], [0.537, 6.615, 21.825], [4.722, 10.232, 18.03], [8.277, 8.369, 23.598], [6.908, 4.869, 22.124], [10.719, 4.865, 23.642], [5.645, 3.271, 14.356], [3.07, 3.116, 21.624], [1.83, 7.227, 17.589], [3.023, 8.37, 23.575], [7.473, 1.316, 19.959], [8.449, 10.003, 19.569], [7.216, 10.182, 17.991], [9.572, 6.614, 23.224], [1.784, 8.315, 20.021], [8.276, 4.867, 23.598], [8.326, 10.126, 21.642], [4.308, 2.924, 15.956], [10.724, 1.365, 23.645], [9.606, 8.207, 19.985], [6.912, 1.369, 22.127], [4.528, 1.33, 19.954], [5.796, 3.118, 21.834], [6.907, 8.369, 22.125], [9.308, 5.102, 18.459], [2.629, 9.014, 15.36], [10.517, 6.405, 12.782], [4.392, 2.533, 12.811], [3.758, 4.069, 11.698], [4.828, 6.624, 13.96], [9.244, 5.629, 16.238], [4.557, 3.023, 18.119], [6.214, 8.64, 15.978], [6.165, 10.547, 15.215], [5.711, 6.637, 15.694], [9.002, 3.669, 15.096], [3.085, 1.164, 11.96], [6.38, 5.516, 12.16], [2.317, 0.614, 14.641], [8.765, 3.235, 19.285], [9.774, 2.226, 17.512], [7.08, 3.133, 18.07], [1.776, 3.2, 18.048], [4.71, 11.097, 14.046], [10.384, 6.354, 14.666], [2.189, 9.652, 17.859], [7.426, 4.058, 13.689]]}, "notes_on_the_results": {"known_limit": "Where our DFT code holds a lanthanide's 4f shell in the core, it uses pslibrary's PAW files with an added f projector. That projector was set by agreement with VASP, so a repeat in VASP isn't wholly independent. "}, "run_times": ["melt and quench of 2 cells with the learned potential PET-MAD, 64 runs (166 atoms): 2,627 to 6,850 s each on 4 vCPUs (AMD EPYC, Intel Xeon).", "r²SCAN relaxation in our DFT code, 128 runs (166 atoms): 137 to 1,995 s each on 16 vCPUs (AMD EPYC, Intel Xeon).", "HSE06 single point in our DFT code, 4 runs (166 atoms): 693 to 1,357 s each on 16 vCPUs (AMD EPYC, Intel Xeon)."]}